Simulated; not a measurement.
{"formula": "SrCoN3", "space_group": "C2/m", "property": "orbital make-up of the electronic states", "method": {"name": "r²SCAN, with Löwdin's projections of the states", "program": "our DFT code", "known_error": "In our tests on 61 crystals, our DFT code and VASP agreed within 0.05 eV on a centre and 1 point on a share nine times in ten, but another choice of orbitals often changes a share by 10 to 60% of itself, and typically moves a centre by 0.1 eV, or by 0.3 for an early metal's d and 0.7 for a metal's p."}, "notes": ["Our DFT code projects the states on free atoms' orbitals, made orthogonal by Löwdin's method, and our own script averages over energy, so counts and shares are approximate.", "A shell's centre is the mean energy of the middle 80% of its filled states, over all its element's atoms, and its marks are the means around their 10% and 90% points. Its count includes its share of the bonds, so a formally empty shell has one too.", "What a shell has below the lowest energy that is counted, as in the 2s bands of N, O and F, is left out, so its count can be short.", "Energies are from the valence-band top, and states are counted down to −12 eV. A shell may have gaps between its marks, so its centre is a mean and needn't be a level. Weight in a distant band can pull a mark far out, and the centre too.", "The shares of the highest filled and the lowest empty state are means over any states that are degenerate with them. Those within 0.3 eV can differ, since a flatter band nearby can outweigh that state.", "The rest of the states lies in shells that aren't named, such as most elements' outer s, or in no orbital, as between the atoms. Most metals' empty p shells aren't projected on, so their neighbours' counts and shares take in part of that weight.", "The empty d shell of Sr is projected on for the shares, and not for the counts.", "The d shell of Sr is wide enough to take in part of the neighbours' states, so its weight in the filled states can be too high.", "The remaining notes are on the crystal's structure and ground state.", "r²SCAN can choose the wrong magnetic order, or give one to a crystal that really has none."], "caution": "The crystal's structure or ground state is in some doubt; see the notes after the results.", "structure": {"cell": {"a": 11.33, "b": 4.002, "c": 7.525, "beta": 103.29}, "sites": [["Sr", "4i", 0.1776, 0, 0.2886], ["Co", "4i", 0.4613, 0, 0.3533], ["N", "4i", 0.3534, 0, 0.971], ["N", "4i", 0.3786, 0, 0.5331], ["N", "4i", 0.3968, 0, 0.127]], "relaxed_in": "r²SCAN", "starting_structure": "a calculated one from the Alexandria database"}, "values": {"filled_shells": {"Co 3d": {"electrons_per_atom": 7.3, "centre_eV": -2.84, "lower_mark_eV": -5.3, "upper_mark_eV": -1.4}, "N 2p": {"electrons_per_atom": 3.6, "centre_eV": -5.46, "lower_mark_eV": -8.1, "upper_mark_eV": -1.4}}, "shares_within_0.3_eV_of_the_valence_band_top_percent": {"N 2p": 63, "Co 3d": 21, "Sr 4d": 10, "the rest": 6}, "shares_within_0.3_eV_of_the_conduction_band_bottom_percent": {"Co 3d": 66, "N 2p": 25, "Sr 4d": 6, "the rest": 2}, "shares_of_the_highest_filled_state_percent": {"N 2p": 62, "Co 3d": 24, "Sr 4d": 9, "the rest": 6}, "shares_of_the_lowest_empty_state_percent": {"Co 3d": 67, "N 2p": 23, "Sr 4d": 10, "the rest": 1}}, "ground_state": {"method": "r²SCAN", "program": "our DFT code", "energy_above_hull_meV_per_atom": 0, "magnetic_order": "antiferromagnetic"}, "notes_on_the_results": {"notes": ["The remaining notes are on the crystal's structure and ground state.", "Without a U, the gap in r²SCAN of a compound with moments on an open d shell can be several times too narrow."]}, "run_times": {"this_property": ["Our DFT code, r²SCAN single point with density of states, 2 runs (20 atoms, 96 k-points, 640-point k-mesh for the density of states, spin-polarised): 89 to 93 s each on 16 vCPUs (AMD EPYC).", "Of these, the runs added for the analysis of the shells (methods run: r²SCAN) used 24 vCPU-minutes.", "Of these, the runs added for the analysis of the band edges (methods run: r²SCAN) used 25 vCPU-minutes.", "A calculation may also rest on runs that weren't added for it."]}}